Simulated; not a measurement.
{"step": "(CH3)2NNH2* → N(CH3)2* + NH2*", "covered_by": "dmbd*, 2 in the cell, or 1.3 a nm²", "abbreviations": {"dmbd": "2,3-dimethylbutadiene, C6H10"}, "face": "Ru(0001)", "about": "Part of a network of reactions for the thermal atomic layer deposition of Ru on itself. The slab was cut from the crystal at rev-vdW-DF2's lattice (a = 2.711, c = 4.276 Å), and is 6.4 Å thick, with its lowest 50% of atoms held. In rev-vdW-DF2's tests of this slab with Cl, CO and an adatom, a finer k-mesh than the energies' moved an energy of adsorption by up to 0.01 eV (0.5%), a wider cell (where the site was the same) by 0.01 eV (0.6%), and more held layers by 0.07 eV (3.3%), where the percentages are of those energies' mean size.", "method": "Plane-wave PAW DFT in our DFT code. rev-vdW-DF2 made the structures and vibrations, from starts that learned potentials proposed, and r²SCAN+rVV10, optB88-vdW and RPBE are single points on those structures. optB88-vdW is close kin to rev-vdW-DF2, so their agreement shows little. RPBE has no dispersion, so it binds large fragments too weakly, to the slab and to each other. A star marks what is adsorbed. Energies are electronic, with no zero-point energy unless they say so. PET-MAD ran with D3 dispersion. The slab is Ru100, with its lowest 50 atoms held, in a cell of 1.59 nm² by 25 Å, with a dipole correction. Its k-mesh is 2×2 shifted for structures and 3×3 shifted for energies, which are extrapolated from a Gaussian smearing of 0.2 eV. Each energy had a search for lower electronic states. rev-vdW-DF2's also tested for a magnet, and the other methods have spin only where it found one. In a bond or a structure the slab's atoms are marked (s) and the layer's (l), and z is from the slab's highest atom under the layer alone. Atoms count as bonded within 1.22 times the sum of their covalent radii plus 0.1 Å, and hollows of different stacking aren't told apart. Wavenumbers are with the slab held still, so by the reduced mass the stretch of a bond to one of its atoms is too low, by up to about half where that atom is much the lighter. The layer is held still too, so the stretch of a heavy atom's bond to one of its light atoms can be several times too low. The layer's copies are spectators, and whatever the equation names is added to them. Every structure has that same count, which stay whole on the slab but are arranged anew, and its energy is taken against the layer alone, as its own search arranged it, which needn't be the lowest way. What is added can squeeze the spectators into the rest of a small cell, which can cost more than on a wide face at this coverage. Only a metal atom that is added, bare or in a complex, may bond to spectators, and not if one of its ligands is their like. Any other bond to one counts as another species, and so as another step. Whether such a layer would form, or last at a process's temperature, isn't tested here. Each reactant and product is at its lowest found, in a cell of its own with the whole layer.", "the_layer_alone_in_rev-vdW-DF2": {"copies_by_their_bonds": {"C to 1 Ru (×2); C to 2 Ru; C to 3 Ru; H to 1 Ru (×2)": 1, "C to 1 Ru (×3); C to 3 Ru": 1}}, "search": "The learned potential PET-MAD began 18 scans and 40 guesses with the bonds half made, tried tops in 64 further arrangements of the spectators, and refined the lowest. DFT tried 3 of its lowest paths, and a lower one may exist. Moves between sites, of the spectators too, are taken to be faster than the step.", "known_errors": ["Against 15 barriers of small molecules on Ru, Rh, Ir and NiAl, derived from measurements (three are those of functionals that match molecular beams, one of them RPBE), the mean absolute error was 0.41 eV (46% of the mean size) in rev-vdW-DF2, 0.50 (55%) in r²SCAN+rVV10, 0.35 (39%) in optB88-vdW and 0.16 (18%) in RPBE. On average rev-vdW-DF2 put the 7 from the gas 0.56 eV (77%) too low, the 5 splittings on the surface 0.29 eV (31%) too low and the 3 recombinations 0.28 eV (22%) too high. In rev-vdW-DF2, 29 differences between them of over 0.2 eV (0.87 on average) were 58% off, and 86% had the right sign. So rev-vdW-DF2 missed our pass mark (0.2 eV and 25%, with differences under 50% off and 85% right in sign). RPBE met it. Trends between faces are barely tested. No measured case had a halogen, a precursor or a large ligand, or was on Mo or a silicide.", "That check is of clean faces. Among spectators only two values were checked, water's binding among O on Ru and CO's barrier to burning among O on Rh (with 0.44 of a layer, against the measured 0.5), and the mean absolute error was 0.18 eV (20% of the mean size) in rev-vdW-DF2, 0.33 (37%) in r²SCAN+rVV10, 0.18 (21%) in optB88-vdW and 0.27 (30%) in RPBE. These are too few for a pass.", "A lower arrangement may exist. A fragment that is no step's reactant has seldom had such a start.", "Of 161 random states and tops on covered faces, a search twice as long from another seed found one lower by over 0.1 eV for 29 (18%), by 1.12 eV at most, and only a higher one for 25. It found one for 1 of the 2 that had none.", "In 14 random cases with no spin in the narrower cells, VASP's r²SCAN+rVV10 gave the saddles' heights over their two ends within 0.008 eV of this program's on average (1.0% of their mean size), and 0.04 eV at worst."], "outcome": "The top is a saddle that was converged on DFT's forces, with a negative curvature along its mode. DFT relaxations from its two sides gave the structures before and after it. Those could stop at 0.05 eV/Å, so either may be a shelf and no true minimum.", "top_above_the_reactants_eV": {"covered": {"rev-vdW-DF2": 0.32, "r²SCAN+rVV10": 0.42, "optB88-vdW": 0.36, "RPBE": 0.41, "range": "0.10 eV, 26% of their mean size (0.10 eV without RPBE)"}, "clean": {"rev-vdW-DF2": 0.34, "r²SCAN+rVV10": 0.44, "optB88-vdW": 0.3, "RPBE": 0.34}}, "top_above_the_free_molecule_eV": {"covered": {"rev-vdW-DF2": -1.14, "r²SCAN+rVV10": -1.27, "optB88-vdW": -1.13, "RPBE": 0.28, "range": "1.55 eV, 162% of their mean size (0.14 eV without RPBE)", "signs": "differ, but only by RPBE's"}, "clean": {"rev-vdW-DF2": -1.47, "r²SCAN+rVV10": -1.63, "optB88-vdW": -1.51, "RPBE": -0.15}}, "rise_of_the_top_from_the_clean_face_eV": {"rev-vdW-DF2": 0.33, "r²SCAN+rVV10": 0.35, "optB88-vdW": 0.38, "RPBE": 0.43, "range": "0.10 eV, 27% of their mean size (0.05 eV without RPBE)", "signs": "agree"}, "rates": {"about": "By transition-state theory, at kT/h over the highest in free energy of the top and the two sides, with no tunnelling, diffusion or count of equivalent paths. Where two fragments meet, a constant is per site, and is to be multiplied by both coverages. The adsorbate's atoms vibrate harmonically on a rigid slab, with imaginary modes and those under 50 cm⁻¹ raised to that, which understates the entropy of what is loosely bound. They leave out the layer's own vibrations and the entropy of its arrangements. The products apart have no energy here, so no rise to them is counted.", "°C": [200, 300, 400], "forward": {"rev-vdW-DF2_zero_point_change_to_the_top_eV": -0.09, "rev-vdW-DF2_prefactor_over_the_top_at_300_°C_per_s": "7.6e+12", "log10_rate_constant_per_s": {"rev-vdW-DF2": [10.4, 10.9, 11.2], "r²SCAN+rVV10": [9.4, 10.0, 10.5], "optB88-vdW": [9.9, 10.5, 10.9], "RPBE": [9.4, 10.1, 10.5], "range": [1.0, 0.9, 0.7], "range_without_RPBE": [1.0, 0.9, 0.7]}}, "from_the_gas": {"about": "Of an ideal gas that is trapped at every collision, and then either leaves or takes this step, on 15 sites a nm². It assumes a free way to where the path begins, which may be a ready hole in the layer, so the real chance may be orders of magnitude lower.", "collisions_per_site_and_s_at_10_Pa": [10000.0, 9500.0, 8700.0], "log10_chance_per_collision_if_the_way_in_is_free": {"rev-vdW-DF2": [0.0, 0.0, 0.0], "r²SCAN+rVV10": [0.0, 0.0, 0.0], "optB88-vdW": [0.0, 0.0, 0.0], "RPBE": [-7.9, -7.3, -6.9], "range": [7.9, 7.3, 6.9], "range_without_RPBE": [0.0, 0.0, 0.0]}}}, "in_rev-vdW-DF2": {"apart": {"(CH3)2NNH2*": "N to 1 Ru (×2)", "NH2*": "N to 2 Ru"}, "along_the_path": {"before": {"eV_against_the_top_on_the_structures_mesh": -0.28, "parting_N5–N10_Å": 1.49, "bonded": "N to 1 Ru (×2)"}, "top": {"eV_against_the_top_on_the_structures_mesh": 0.0, "parting_N5–N10_Å": 1.85, "bonded": "N to 1 Ru (×2)"}, "after": {"eV_against_the_top_on_the_structures_mesh": -1.59, "parting_N5–N10_Å": 3.54, "bonded": "N to 2 Ru (×2)"}}, "at_the_top": {"bonds_to_the_slab_Å": {"N5–Ru(s)": [2.14], "N10–Ru(s)": [2.04]}, "own_bonds_Å": {"C1–N5": 1.46, "N5–C6": 1.46}, "bader_charge_e": -0.11, "bader_charges_e": {"C1": 0.29, "N5": -0.74, "C6": 0.29, "N10": -0.79}, "work_function_eV": {"the_layer_alone": 4.05, "with_it": 3.54}, "wavenumbers_cm-1": "405i 73 113 137 210 216 270 285 324 352 462 496 557 832 868 896 987 1052 1099 1140 1174 1363 1382 1391 1407 1410 1421 1442 2854 2865 2925 2941 2955 2963 3295 3404", "to_the_nearest_spectators_Å": ["H11–H(l) 2.33", "H12–H(l) 2.62"], "structure_Å": "C1 0.00 0.00 2.87; H2 -0.27 0.34 3.89; H3 0.61 0.76 2.35; H4 0.62 -0.91 2.95; N5 -1.19 -0.30 2.08; C6 -2.10 -1.16 2.84; H7 -3.08 -1.23 2.33; H8 -1.68 -2.18 2.88; H9 -2.23 -0.79 3.87; N10 -2.10 1.31 1.97; H11 -1.48 1.92 2.52; H12 -2.95 1.11 2.50; Ru(s) -0.97 -0.62 -0.02; Ru(s) -2.30 1.68 -0.03; H(l) 0.36 3.21 3.12; H(l) -5.12 2.54 2.16"}}, "notes": ["Some of the clean face's values are from a cell of another width."], "doubts": ["The barrier to getting through the layer from the gas has no estimate here, and may be what limits this step."], "run_times": ["a search for a fragment's layers with the learned potential PET-MAD (212 atoms): 4,407 s on 16 vCPUs (AMD EPYC).", "anneals by molecular dynamics, and relaxations with a learned potential, and not DFT (132 atoms): 113 s on one shared H100.", "relaxations with a learned potential, and not DFT (132 atoms): 1 s on one shared H100.", "rev-vdW-DF2 relaxation of a slab in our DFT code, 4 runs (132 atoms): 158 to 423 s each on 16 vCPUs (AMD EPYC).", "a run of our DFT code that needed more memory (132 atoms): 815 s on 16 vCPUs (AMD EPYC).", "rev-vdW-DF2 single point on a slab in our DFT code, with a search for lower electronic states (132 atoms): 463 s on 32 vCPUs (AMD EPYC).", "a search for a fragment's poses with the learned potential PET-MAD (112 atoms): 613 s on 16 vCPUs (AMD EPYC).", "a search for a step's saddles with the learned potential PET-MAD, 2 runs (112 to 144 atoms): 1,229 to 1,405 s each on 16 vCPUs (AMD EPYC, Intel Xeon).", "a search for a fragment's poses among spectators with the learned potential PET-MAD (144 atoms): 644 s on 16 vCPUs (AMD EPYC).", "rev-vdW-DF2 search for a saddle and its ends in our DFT code, with the learned potential PET-MAD choosing the steps (144 atoms): 10,293 s on 16 vCPUs (Intel Xeon).", "r²SCAN+rVV10 single point on a slab in our DFT code, with a search for lower electronic states, 2 runs (132 to 144 atoms): 349 to 448 s each on 16 vCPUs (AMD EPYC).", "optB88-vdW single point on a slab in our DFT code, with a search for lower electronic states, 2 runs (132 to 144 atoms): 102 to 280 s each on 16 vCPUs (AMD EPYC, Intel Xeon).", "RPBE single point on a slab in our DFT code, with a search for lower electronic states, 2 runs (132 to 144 atoms): 103 to 165 s each on 16 vCPUs (AMD EPYC, Intel Xeon).", "rev-vdW-DF2 single point on a slab in our DFT code, with a search for lower electronic states, 2 runs (132 to 144 atoms): 83 to 2,997 s each on 16 vCPUs (AMD EPYC, Intel Xeon).", "rev-vdW-DF2 force constants of an adsorbate by finite differences in our DFT code, 2 runs (144 atoms): 1,262 to 1,462 s each on 16 vCPUs (AMD EPYC)."]}